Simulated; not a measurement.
{"formula": "SnV(PO4)2", "space_group": "P2_1/m", "property": "Bader charges", "method": {"name": "r²SCAN+U (U = 1 eV on V), with Bader's analysis of the density", "program": "our DFT code", "known_error": "In our tests on over 100 crystals, our DFT code's and VASP's mean charges of an element differed by 0.01 e in the median, and by about 0.3 e at most, in perchlorates, where our DFT code's match a calculation with all the electrons."}, "notes": ["Sites are numbered by element in the order of the structure's list, and are given only where an element's atoms differ by 0.05 e or more.", "A Bader charge is not an oxidation state: in a salt it's usually smaller, and in an alloy it also counts how the atoms share the space.", "Our own script averages the atoms' charges, and gives any maximum of the density on a bond between two like atoms of a non-metal or metalloid to those atoms.", "The values leave out spin–orbit coupling.", "The remaining notes are on the crystal's structure and ground state.", "In our tests on oxides, the gap in r²SCAN with a U missed measured ones by 0.5 eV on average, and was about as often too wide as too narrow.", "r²SCAN+U can choose the wrong magnetic order, or give one to a crystal that really has none."], "structure": {"cell": {"a": 4.922, "b": 5.879, "c": 9.961, "beta": 90.46}, "sites": [["Sn", "2e", 0.0621, 0.25, 0.2242], ["V", "2e", 0.4357, 0.25, 0.7293], ["P", "2e", 0.6351, 0.25, 0.4101], ["P", "2e", 0.8881, 0.25, 0.9132], ["O", "2e", 0.1889, 0.25, 0.8968], ["O", "2e", 0.3311, 0.25, 0.3752], ["O", "2e", 0.6751, 0.25, 0.5582], ["O", "2e", 0.8101, 0.25, 0.0623], ["O", "4f", 0.256, 0.5437, 0.1592], ["O", "4f", 0.2159, 0.5483, 0.6643]], "relaxed_in": "r²SCAN+U (U = 1 eV on V)", "starting_structure": "a calculated one from the Materials Project"}, "values": {"mean_charges_e": {"Sn": 2.67, "V": 1.62, "P": 3.87, "O": -1.5}, "charges_of_unlike_sites_e": {"O1": -1.55, "O2": -1.49, "O3": -1.54, "O4": -1.48, "O5": -1.49, "O6": -1.5}, "mean_basin_volumes_Å3": {"Sn": 10.1, "V": 10.5, "P": 2.8, "O": 14.7}}, "ground_state": {"method": "r²SCAN+U", "program": "our DFT code", "energy_above_hull_meV_per_atom": 87, "magnetic_order": "antiferromagnetic"}, "run_times": {"this_property": ["Our DFT code, r²SCAN+U single point with Bader charges (48 atoms, 64 k-points, spin-polarised): 2.3 min on 16 vCPUs (AMD EPYC)."]}}